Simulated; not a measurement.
{"material": "Au(001) on HfO₂(−111) (baddeleyite structure)", "family": "metal films on oxides and halides", "design": {"metal": "Au(001)", "substrate": "HfO2(-111)"}, "interface": "Au(001) on HfO₂(−111) (baddeleyite structure)", "metal_structure": "fcc", "model": "A clean film on a clean face, at 0 K. It is strained to a common cell with at least six of its atoms to a layer, and never to a smaller one or a multiple of that, even where the two lattices match, so it usually meets the face at many different sites. The work of adhesion is the work to part them, or twice the metal's surface energy if that is less. The contact angle follows from it by the Young–Dupré equation.", "method": "r²SCAN+rVV10 with PAW at 450 eV, in the DFT code. The learned potential PET-MAD searched for the face's reconstruction and the film's placing, and DFT relaxed the lowest that it found, with the ceramic's lower half held and the film's outer layers rigid. There is no dipole correction. Each material's crystal and surface energy, and an insulator's band edges, were calculated once beforehand, and aren't among this design's timed runs.", "check_against_measurements": {"summary": "The work of adhesion was compared with published wetting, mostly read at second hand (Harding 1970, Ogino 1973, Li 1992, Gladkikh 2015, and others). Nearly all is of liquid drops, whose works were divided by 0.78, the median ratio of the liquids' measured tensions to the calculated surface energies. On 46 pairs, changes were 0.73 J/m² off, against 0.84 for predicting none, but changes of substrate alone were no better than predicting none, and Fe, Co and Ni on silica came out about 1 J/m² too low. So the least change is supported only for a change of metal. A single contact angle, fitted to all pairs, does better, at 0.60. Pairs that reacted in the laboratory were left out, though some are allowed here, such as Ti on MgO. The angle was not scored, and the height and the barrier are unchecked. Three pairs that were found later, on Y₂O₃ and BaTiO₃, were missed by 0.4 to 0.6 J/m², and leave those figures nearly as they are. Only 16 of the listed crystals were compared, so the rest are unchecked, as are films of Sb, Bi and compounds.", "properties": {"work of adhesion": {"bar": "missed, with an error in a change of 0.73 J/m² where at most 0.45 was allowed, and 73% of signs right where 80% were needed", "least_change_taken_as_resolved": "0.8 J/m²"}}, "failed": {"a work of adhesion's change between two substrates": "an error in a change of 0.68 J/m², against a bar of 0.45 and 0.60 for predicting no change"}}, "work_of_adhesion_J_per_m2": 0.85, "work_to_part_J_per_m2": 0.85, "work_to_part_before_sides_relax_J_per_m2": 1.0, "work_to_part_by_PET_MAD_J_per_m2": 0.4, "contact_angle_degrees": 113, "metal_surface_energy_J_per_m2": 1.39, "ceramic_surface_energy_mean_of_both_faces_J_per_m2": 1.49, "first_layer_above_highest_ceramic_atom_angstrom": 1.94, "first_layer_to_nearest_ceramic_atom": {"Au–O": {"least_angstrom": 2.21, "mean_angstrom": 2.73}, "Au–Hf": {"least_angstrom": 3.01, "mean_angstrom": 3.38}}, "area_angstrom2": 87.3, "film_principal_strains": [0.0369, 0.0016], "angle_as_laid_between_film_shortest_in_plane_bond_and_face_shortest_repeat_degrees": 26.1, "k_mesh": [4, 2, 1], "electron_barrier_with_HSE06_edges_eV": 2.3, "ceramic_HSE06_gap_on_its_mesh_eV": 5.71, "barrier_range_over_the_middle_atoms_eV": 0.88, "barrier_definition": "The bulk's HSE06 conduction edge, lined up on the electrostatic potential at the slab's middle atoms, less the slab's r²SCAN+rVV10 Fermi level. The range is the span of those atoms' line-ups. That span is between single sites of a thin, relaxed slab, and isn't the mean's error. In 101 test designs the innermost atoms alone moved the mean by at most about 0.25 eV.", "bulk_HSE06_and_r2SCAN_edges_seconds_on_16_CPUs": 60, "structure_relaxed_by_PET_MAD": {"cell_angstrom": [[6.702, 0.0, 0.0], [-0.258, 13.026, 0.0], [0.0, 0.0, 27.884]], "elements": ["O", "O", "O", "O", "O", "O", "Hf", "Hf", "O", "O", "Hf", "Hf", "Hf", "Hf", "O", "O", "Hf", "Hf", "O", "O", "O", "O", "O", "O", "O", "O", "O", "O", "O", "O", "Hf", "Hf", "O", "O", "Hf", "Hf", "Hf", "Hf", "O", "O", "Hf", "Hf", "O", "O", "O", "O", "O", "O", "O", "O", "O", "O", "O", "O", "Hf", "Hf", "O", "O", "Hf", "Hf", "Hf", "Hf", "O", "O", "Hf", "Hf", "O", "O", "O", "O", "O", "O", "Au", "Au", "Au", "Au", "Au", "Au", "Au", "Au", "Au", "Au", "Au", "Au", "Au", "Au", "Au", "Au", "Au", "Au", "Au", "Au", "Au", "Au", "Au", "Au", "Au", "Au", "Au", "Au", "Au", "Au", "Au", "Au", "Au", "Au", "Au", "Au", "Au", "Au", "Au", "Au"], "positions_angstrom": [[1.703, 1.59, 5.5], [4.925, 8.103, 5.5], [4.651, 2.442, 5.941], [1.171, 8.955, 5.941], [3.186, 5.781, 6.031], [6.408, 12.294, 6.031], [6.648, 1.502, 6.378], [3.168, 8.015, 6.378], [0.093, 3.618, 6.38], [3.315, 10.131, 6.38], [4.805, 4.388, 6.647], [1.325, 10.902, 6.647], [1.404, 5.097, 6.925], [4.626, 11.61, 6.925], [6.168, 5.974, 6.684], [2.688, 12.487, 6.684], [3.057, 1.513, 6.936], [6.279, 8.026, 6.936], [2.854, 3.661, 7.434], [6.076, 10.174, 7.434], [5.052, 0.548, 7.64], [1.572, 7.061, 7.64], [1.117, 1.445, 7.983], [4.339, 7.959, 7.983], [5.04, 4.091, 8.615], [1.56, 10.605, 8.615], [1.119, 4.788, 8.985], [4.341, 11.302, 8.985], [3.332, 1.727, 9.221], [-0.148, 8.24, 9.221], [3.088, 3.913, 9.527], [6.31, 10.426, 9.527], [3.292, 5.942, 9.63], [-0.188, 12.456, 9.63], [4.828, 0.314, 9.787], [1.348, 6.828, 9.787], [1.358, 0.984, 9.957], [4.58, 7.497, 9.957], [6.126, 1.89, 10.096], [2.644, 8.398, 10.103], [6.304, 3.911, 10.231], [2.823, 10.423, 10.234], [6.1, 6.089, 10.544], [2.62, 12.6, 10.547], [1.591, 3.025, 10.788], [4.813, 9.532, 10.787], [4.373, 3.728, 11.148], [0.896, 10.247, 11.143], [1.586, 6.431, 11.805], [4.804, 12.97, 11.808], [1.143, 0.757, 12.123], [4.365, 7.26, 12.126], [6.558, 4.182, 12.339], [3.083, 10.685, 12.344], [6.321, 6.335, 12.732], [2.84, 12.849, 12.738], [3.233, 1.854, 13.089], [6.463, 8.366, 13.055], [1.303, 2.738, 12.852], [4.533, 9.248, 12.856], [4.603, 3.424, 13.128], [1.12, 9.944, 13.129], [2.61, 4.242, 13.329], [5.834, 10.759, 13.309], [2.792, 6.33, 13.405], [6.022, 12.842, 13.405], [6.171, 2.025, 13.644], [2.694, 8.525, 13.655], [4.762, 5.402, 13.787], [1.285, 11.916, 13.76], [0.956, 6.213, 14.276], [4.179, 12.719, 14.276], [4.184, 5.347, 16.299], [1.555, 3.991, 16.301], [5.597, 2.797, 16.288], [3.015, 7.99, 16.272], [6.876, 6.735, 16.282], [4.089, 11.738, 16.245], [1.443, 10.491, 16.296], [5.568, 9.277, 16.216], [2.696, 14.566, 16.285], [6.843, 13.228, 16.334], [6.32, 4.746, 18.284], [3.666, 3.428, 18.314], [0.973, 2.125, 18.336], [4.962, 7.326, 18.271], [2.269, 6.044, 18.268], [6.179, 11.248, 18.28], [3.554, 9.966, 18.289], [0.9, 8.612, 18.301], [4.76, 13.812, 18.252], [2.154, 12.534, 18.279], [4.316, 5.386, 20.334], [1.661, 4.084, 20.334], [5.708, 2.781, 20.334], [2.924, 7.992, 20.334], [6.971, 6.689, 20.334], [4.187, 11.899, 20.334], [1.532, 10.597, 20.334], [5.579, 9.294, 20.334], [2.795, 14.505, 20.334], [6.842, 13.202, 20.334], [6.34, 4.735, 22.384], [3.685, 3.432, 22.384], [1.03, 2.13, 22.384], [4.948, 7.34, 22.384], [2.293, 6.038, 22.384], [6.211, 11.248, 22.384], [3.556, 9.945, 22.384], [0.901, 8.643, 22.384], [4.819, 13.853, 22.384], [2.164, 12.551, 22.384]]}, "structure_relaxed_by_DFT": {"cell_angstrom": [[6.702, 0.0, 0.0], [-0.258, 13.026, 0.0], [0.0, 0.0, 27.884]], "elements": ["O", "O", "O", "O", "O", "O", "Hf", "Hf", "O", "O", "Hf", "Hf", "Hf", "Hf", "O", "O", "Hf", "Hf", "O", "O", "O", "O", "O", "O", "O", "O", "O", "O", "O", "O", "Hf", "Hf", "O", "O", "Hf", "Hf", "Hf", "Hf", "O", "O", "Hf", "Hf", "O", "O", "O", "O", "O", "O", "O", "O", "O", "O", "O", "O", "Hf", "Hf", "O", "O", "Hf", "Hf", "Hf", "Hf", "O", "O", "Hf", "Hf", "O", "O", "O", "O", "O", "O", "Au", "Au", "Au", "Au", "Au", "Au", "Au", "Au", "Au", "Au", "Au", "Au", "Au", "Au", "Au", "Au", "Au", "Au", "Au", "Au", "Au", "Au", "Au", "Au", "Au", "Au", "Au", "Au", "Au", "Au", "Au", "Au", "Au", "Au", "Au", "Au", "Au", "Au", "Au", "Au"], "positions_angstrom": [[1.703, 1.59, 5.5], [4.925, 8.103, 5.5], [4.651, 2.442, 5.941], [1.171, 8.955, 5.941], [3.186, 5.781, 6.031], [6.408, 12.294, 6.031], [6.648, 1.502, 6.378], [3.168, 8.015, 6.378], [0.093, 3.618, 6.38], [3.315, 10.131, 6.38], [4.805, 4.388, 6.647], [1.325, 10.902, 6.647], [1.404, 5.097, 6.925], [4.626, 11.61, 6.925], [6.168, 5.974, 6.684], [2.688, 12.487, 6.684], [3.057, 1.513, 6.936], [6.279, 8.026, 6.936], [2.854, 3.661, 7.434], [6.076, 10.174, 7.434], [5.052, 0.548, 7.64], [1.572, 7.061, 7.64], [1.117, 1.445, 7.983], [4.339, 7.959, 7.983], [5.04, 4.091, 8.615], [1.56, 10.605, 8.615], [1.119, 4.788, 8.985], [4.341, 11.302, 8.985], [3.332, 1.727, 9.221], [-0.148, 8.24, 9.221], [3.088, 3.913, 9.527], [6.31, 10.426, 9.527], [3.292, 5.942, 9.63], [-0.188, 12.456, 9.63], [4.828, 0.314, 9.787], [1.348, 6.828, 9.787], [1.358, 0.984, 9.957], [4.58, 7.497, 9.957], [6.119, 1.889, 10.089], [2.637, 8.396, 10.098], [6.304, 3.904, 10.229], [2.823, 10.418, 10.233], [6.091, 6.084, 10.522], [2.609, 12.595, 10.525], [1.586, 3.026, 10.779], [4.808, 9.533, 10.776], [4.371, 3.734, 11.133], [0.897, 10.255, 11.125], [1.59, 6.377, 11.765], [4.804, 12.929, 11.77], [1.126, 0.757, 12.104], [4.35, 7.259, 12.107], [6.553, 4.161, 12.327], [3.081, 10.665, 12.335], [6.318, 6.32, 12.706], [2.839, 12.834, 12.718], [3.235, 1.847, 12.998], [6.471, 8.356, 12.957], [1.299, 2.734, 12.857], [4.533, 9.242, 12.863], [4.595, 3.412, 13.119], [1.116, 9.932, 13.119], [2.607, 4.228, 13.322], [5.831, 10.752, 13.276], [2.791, 6.324, 13.373], [6.025, 12.834, 13.382], [6.15, 2.009, 13.619], [2.665, 8.501, 13.614], [4.756, 5.399, 13.746], [1.284, 11.911, 13.731], [0.94, 6.196, 14.213], [4.169, 12.728, 14.223], [4.189, 5.355, 16.182], [1.553, 3.981, 16.15], [5.613, 2.804, 16.143], [3.031, 8.0, 16.145], [6.901, 6.799, 16.211], [4.134, 11.701, 16.182], [1.45, 10.496, 16.191], [5.577, 9.271, 16.036], [2.708, 14.583, 16.176], [6.869, 13.227, 16.242], [6.329, 4.752, 18.115], [3.678, 3.435, 18.161], [0.976, 2.137, 18.191], [4.944, 7.329, 18.134], [2.259, 6.029, 18.106], [6.18, 11.24, 18.144], [3.551, 9.928, 18.157], [0.894, 8.626, 18.172], [4.761, 13.826, 18.097], [2.175, 12.536, 18.136], [4.306, 5.383, 20.12], [1.651, 4.081, 20.12], [5.698, 2.778, 20.12], [2.914, 7.989, 20.12], [6.961, 6.686, 20.12], [4.177, 11.897, 20.12], [1.522, 10.594, 20.12], [5.569, 9.291, 20.12], [2.785, 14.502, 20.12], [6.832, 13.199, 20.12], [6.33, 4.732, 22.17], [3.674, 3.429, 22.17], [1.019, 2.127, 22.17], [4.937, 7.337, 22.17], [2.282, 6.035, 22.17], [6.2, 11.245, 22.17], [3.545, 9.943, 22.17], [0.89, 8.64, 22.17], [4.808, 13.851, 22.17], [2.153, 12.548, 22.17]]}, "run_times": ["search of a film's placings with PET-MAD (112 atoms): 88 s on 16 vCPUs (AMD EPYC).", "r²SCAN+rVV10 relaxation of a slab, 5 runs (40 to 112 atoms): 50 to 570 s each on 16 vCPUs (AMD EPYC, Intel Xeon).", "r²SCAN+rVV10 levels of a slab (112 atoms): 118 s on 16 vCPUs (AMD EPYC)."]}